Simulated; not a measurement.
{"formula": "LaCrC", "space_group": "P4/nmm", "property": "relaxed structure and formation energy", "method": {"name": "r²SCAN+rVV10", "program": "dft", "known_error": "On layered crystals in our tests, it missed measured formation enthalpies by 0.08 eV per atom and volumes by 1.9% on average. Its competing phases and elements may have used any of our builds. Put on one zero, their energies agreed within 0.13 meV per atom in nine of ten, but about one magnetic run in fifty ended in another state."}, "notes": ["A learned potential took the relaxation's first steps, and DFT finished it. No distortion of lower symmetry was looked for, except any that an order of spins or orbitals brings, so the crystal may be unstable against one.", "The hull is built from a list of measured and predicted phases of these elements, in the same method. Most of those were relaxed by a learned potential and then loosely by DFT, which in a few left the potential's cell as it was.", "In our tests the cohesive energies of 22 transition metals missed by 0.4 eV per atom on average, and a compound carries its elements' errors in proportion.", "The states at the Fermi level are averaged over about 0.1 eV.", "Our list of phases has no other structure of this formula, so none was compared.", "r²SCAN puts the magnetic metals Cr, Fe and Co too low in energy beside many of their compounds, so one that has been made can seem unstable, most of all where that element is among its competing phases. In our tests, the formation energies of CoSb, Co₂P, Zr₂Co, HfCo₂, FeGe, FeSi and Cr₃Si lay about 0.1 to 0.2 eV per atom above measured ones, but those of Pt's alloys with Cr or Fe (CrPt₃, FePt, FePt₃ and Fe₃Pt) lay about as far below.", "r²SCAN+rVV10 can give a metal moments that are too large, or that the real one lacks, and can choose the wrong order."], "caution": "Some of these results are doubtful; see the notes after them.", "values": {"formation_energy_eV_per_atom": -0.144, "energy_above_hull_meV_per_atom": 58, "cohesive_energy_eV_per_atom": 5.37, "band_gap_eV": 0.0, "states_at_fermi_level_per_eV_per_atom": 0.68, "unenhanced_sommerfeld_coefficient_mJ_per_K2_per_mol_of_atoms": 1.6, "density_g_per_cm3": 6.39, "volume_Å3_per_atom": 17.58, "magnetic_order": "antiferromagnetic", "kind_of_order_is_decided_in_this_method": true, "net_moment_μB_per_formula_unit": 0.0, "dimensions_of_bonding": 2, "is_polar": false, "nearest_neighbours_Å": {"Cr–C": 2.11, "La–C": 2.78}, "neighbours": {"La": "4 C at 2.78 Å, 4 Cr at 3.15 Å and 4 La at 3.39 Å", "Cr": "4 C at 2.11 Å, 4 Cr at 2.40 Å and 4 La at 3.15 Å [CrC₄ tetrahedron]", "C": "4 Cr at 2.11 Å and 4 La at 2.78 Å [CCr₄La₄ square antiprism]"}, "lowest_mixture_of_other_formulas": [{"formula": "La12Cr5C15", "space_group": "P-62m", "share_of_atoms": 0.593, "formation_energy_eV_per_atom": -0.279, "structure_is_by_analogy": true}, {"formula": "Cr", "share_of_atoms": 0.241}, {"formula": "La2C", "space_group": "R-3m", "share_of_atoms": 0.167, "formation_energy_eV_per_atom": -0.22, "structure_is_by_analogy": true}], "energy_above_that_mixture_meV_per_atom": 58}, "structure": {"origin_choice": 2, "cell": {"a": 3.391, "c": 9.175}, "sites": [["La", "2c", 0.25, 0.25, 0.29], ["Cr", "2a", 0.75, 0.25, 0], ["C", "2c", 0.25, 0.25, 0.8637]], "relaxed_in": "r²SCAN+rVV10", "before_relaxation": {"source": "a calculated one from the Alexandria database", "space_group": "P4/nmm", "origin_choice": 2, "cell": {"a": 3.374, "c": 9.23}, "sites": [["La", "2c", 0.25, 0.25, 0.2895], ["Cr", "2a", 0.75, 0.25, 0], ["C", "2c", 0.25, 0.25, 0.8625]]}}, "notes_on_the_results": {"notes": ["In a separate calculation of its elastic constants at 0 K, a strain lowered the structure's energy, so it came out mechanically unstable. These values are for it undistorted.", "Through its 4 C, La shares edges with 4 La and 4 Cr, and corners with 4 La (La–C–La 119°) and 8 Cr. Through its 4 C, Cr shares edges with 4 La and 4 Cr, and corners with 8 La and 4 Cr (Cr–C–Cr 107°).", "The strongest bonds, judged by their lengths, form layers, and the shortest contact between those is La–La at 4.54 Å.", "The formation energy is relative to double hcp La, antiferromagnetic bcc Cr and graphite."]}, "run_times": {"relaxation_and_ground_state": ["The learned potential PET-OMat, first guess at the structure, which DFT may not use (6 atoms): 10 s on 4 vCPUs (AMD EPYC).", "r²SCAN+rVV10 single point, 13 runs (6 atoms): from 6 s (432 k-points, light settings) to 44 s (864 k-points, spin-polarised) on 4 vCPUs (AMD EPYC), summing to 3.5 min.", "r²SCAN+rVV10 single point, 13 runs (spin-polarised): from 6 s (12 atoms, 216 k-points, light settings) to 20 s (24 atoms, 144 k-points, light settings) on 16 vCPUs (AMD EPYC), summing to 2.9 min.", "r²SCAN+rVV10 relaxation, 2 runs (6 atoms, 384 k-points): 13 s (7 steps) and 24 s (5 steps) on 4 vCPUs (AMD EPYC).", "r²SCAN+rVV10 relaxation, 6 runs: from 10 s (6 atoms, 864 k-points, 4 steps) to 20 s (6 atoms, 324 k-points, spin-polarised, 9 steps) on 16 vCPUs (AMD EPYC), summing to 98 s.", "r²SCAN+rVV10 single point with band energies (12 atoms, 484 k-points, bands at 130 k-points, spin-polarised): 19 s on 16 vCPUs (AMD EPYC).", "Together these used 94 vCPU-minutes."]}}